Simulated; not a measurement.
{"formula": "ScAl7N8", "space_group": "Cm", "property": "thermal expansion", "method": {"name": "the quasi-harmonic approximation to first order (Grüneisen's relation), by finite displacements in r²SCAN", "program": "The DFT code for the forces and stresses, with our own scripts for the phonons and their sums", "known_error": "In our test of r²SCAN on 31 insulators without moments, mostly simple and all bonded in three dimensions, the mean coefficient near 300 K was typically 9% from the measured one, and nine in ten were within 20%, while the seven whose axes were compared, all uniaxial, were typically 1 × 10⁻⁶/K off along an axis and 4 at worst, which a crystal that expands more may exceed."}, "notes": ["The phonons are frozen waves at 3 special wavevectors, in supercells of up to 64 atoms, with the crystal pulled and pushed by up to 0.8%.", "The modes and the stiffness are kept as at 0 K, so above 300 K a real crystal's coefficient usually rises further than these do.", "The full quasi-harmonic approximation, which lets the crystal soften as it swells and here, as a simplification, takes each frequency as a straight line in the strain, tends to overshoot in insulators.", "The listed modes are at the volume of 0 K, and their Grüneisen parameters are for pressure from all sides. A single mode's is less sure than a group's, above all at a low frequency.", "Left out are defects, melting and other changes of phase, and any anharmonicity beyond the modes' shift with strain.", "A mean coefficient is over the directions, and at one temperature unless a range is named. The bulk moduli are Reuss's bound. Those at 0 and 300 K are the static lattice's at those temperatures' volumes, so they have only the softening that comes from swelling. The modes are grouped by frequency, and their Grüneisen parameters are weighted by heat capacity. Those, the thermal pressures and any compliances are at the volume of 0 K with zero-point motion, and the mean coefficient is the thermal pressure over three times the modulus there.", "Wavevectors q are in the reciprocal axes of the conventional cell.", "The remaining notes are on the crystal's structure and ground state.", "The gap in r²SCAN is typically 20 to 30% too narrow, by our tests."], "caution": "Some of these results are doubtful; see the notes after them.", "structure": {"cell": {"a": 10.037, "b": 6.321, "c": 7.426, "beta": 132.42}, "sites": [["Sc", "2a", 0, 0, 0], ["Al", "2a", 0.0914, 0, 0.6677], ["Al", "2a", 0.5068, 0, 0.0055], ["Al", "2a", 0.5827, 0, 0.6645], ["Al", "4b", 0.2544, 0.253, 0.5017], ["Al", "4b", 0.3413, 0.2476, 0.1728], ["N", "2a", 0.2063, 0, 1.0004], ["N", "2a", 0.2828, 0, 0.6683], ["N", "2a", 0.7004, 0, 0.0034], ["N", "2a", 0.762, 0, 0.6476], ["N", "4b", 0.0329, 0.2643, 0.1804], ["N", "4b", 0.4455, 0.2523, 0.5033]], "relaxed_in": "r²SCAN", "starting_structure": "an ordered model of a disordered alloy, made by putting other elements into a structure from the Materials Project or the Crystallography Open Database and relaxing it with the learned potential PET-OMat"}, "values": {"mean_linear_expansion_at_300_K_1e-6_per_K": 3.2, "expansion_by_axis_at_300_K_1e-6_per_K": {"a": 2.5, "b": 3.3, "c": 3.1}, "principal_expansions_at_300_K_1e-6_per_K": [2.5, 3.3, 3.7], "mean_linear_expansion_by_temperature_1e-6_per_K": {"100 K": null, "200 K": 1.7, "300 K": 3.2, "400 K": 4.2, "500 K": 4.7, "700 K": 5.3, "1000 K": 5.7, "1300 K": 5.9}, "mean_linear_expansion_from_300_to_1000_K_1e-6_per_K": 5.0, "fully_quasi_harmonic_expansion_at_300_K_1e-6_per_K": 3.2, "mean_gruneisen_parameter_at_300_K": 0.78, "mean_frequency_by_third_of_the_modes_cm-1": {"lowest": 268, "middle": 537, "highest": 704}, "gruneisen_parameter_by_third_of_the_modes": {"lowest": 0.2, "middle": 1.2, "highest": 1.3}, "part_of_mean_expansion_by_third_of_the_modes_1e-6_per_K": {"lowest": 0.4, "middle": 1.6, "highest": 1.2}, "thermal_pressure_at_300_K_MPa_per_K": 1.8, "zero_point_swelling_percent_of_volume": 0.79, "volume_at_300_K_Å3_per_atom": 10.97, "density_at_300_K_g_per_cm3": 3.27, "static_bulk_modulus_GPa": 198, "bulk_modulus_at_0_K_GPa": 193, "bulk_modulus_at_300_K_GPa": 193, "heat_capacity_at_constant_pressure_at_300_K_J_per_K_mol_atoms": 15.7, "specific_heat_at_300_K_J_per_g_K": 0.725, "calculated_wavevectors": [{"at": "q = (0, 0, 1/4)", "percent_of_zone": 25.0, "modes_as_cm-1_and_gruneisen_parameter": [[84, -0.4], [88, 0.2], [154, 0.8], [192, -0.58], [196, -0.4], [243, -0.17], [244, -0.03], [263, 0.27], [268, -0.12], [272, -0.09], [283, 0.22], [314, 0.37], [321, 0.26], [335, 0.43], [336, 0.45], [343, 0.28], [404, 0.79], [426, 0.89], [492, 1.03], [510, 1.12], [518, 1.23], [524, 1.17], [529, 1.21], [533, 1.15], [570, 1.28], [594, 1.34], [601, 1.71], [601, 1.44], [609, 1.62], [611, 1.6], [620, 1.65], [627, 1.45], [627, 1.61], [643, 1.36], [644, 1.4], [653, 1.53], [654, 1.42], [662, 1.41], [671, 1.35], [680, 1.55], [695, 1.31], [704, 1.16], [717, 1.15], [718, 1.2], [734, 1.21], [744, 1.06], [790, 1.07], [876, 1.09]]}, {"at": "q = (1/2, 1/2, −1/4)", "percent_of_zone": 50.0, "modes_as_cm-1_and_gruneisen_parameter": [[148, -0.7], [177, 0.0], [193, -0.31], [215, -0.2], [232, 0.12], [253, 0.3], [266, 0.11], [278, 0.35], [291, 0.57], [307, 0.48], [323, 0.61], [328, 0.4], [336, 0.5], [347, 0.53], [355, 0.44], [367, 0.57], [403, 0.93], [410, 1.0], [422, 0.8], [447, 1.03], [480, 1.06], [485, 1.06], [496, 1.02], [506, 1.16], [571, 1.49], [590, 1.36], [602, 1.54], [608, 1.55], [615, 1.6], [618, 1.58], [624, 1.56], [629, 1.49], [633, 1.52], [639, 1.49], [642, 1.42], [654, 1.45], [657, 1.47], [669, 1.46], [676, 1.43], [683, 1.42], [696, 1.39], [713, 1.23], [723, 1.18], [727, 1.17], [744, 1.09], [794, 1.03], [803, 1.11], [838, 1.07]]}, {"at": "q = (1, 0, −1/4)", "percent_of_zone": 25.0, "modes_as_cm-1_and_gruneisen_parameter": [[176, -0.01], [192, 0.11], [205, 0.26], [223, 0.37], [233, 0.21], [251, 0.05], [251, 0.16], [270, 0.02], [276, 0.09], [286, 0.35], [290, 0.24], [303, 0.38], [336, 1.0], [342, 0.86], [359, 0.54], [371, 0.41], [388, 0.73], [408, 0.64], [450, 0.86], [456, 0.91], [495, 1.08], [497, 1.15], [498, 1.1], [505, 1.16], [568, 1.47], [604, 1.64], [606, 1.43], [614, 1.59], [618, 1.5], [622, 1.64], [625, 1.66], [625, 1.51], [632, 1.42], [634, 1.55], [641, 1.46], [644, 1.38], [653, 1.46], [665, 1.44], [668, 1.43], [682, 1.49], [693, 1.3], [699, 1.36], [742, 1.11], [747, 1.2], [754, 1.12], [768, 1.01], [803, 1.04], [815, 1.02]]}]}, "ground_state": {"method": "r²SCAN", "program": "dft", "energy_above_hull_meV_per_atom": 84, "magnetic_order": "none"}, "notes_on_the_results": {"notes": ["As a check, a set that samples the zone more coarsely (2 special wavevectors, in supercells of up to 32 atoms) gives a mean coefficient of 3.1 × 10⁻⁶/K and a mean Grüneisen parameter of 0.76. In one direction the two sets' coefficients differ by up to 0.5 × 10⁻⁶/K. Both sets were chosen by the learned potentials PET-OMAD and PET-MAD, which give 3.2 and 3.7 × 10⁻⁶/K for the mean coefficient, on structures that the potentials relaxed and DFT didn't.", "At 100 K these wavevectors give a mean coefficient of 0.2 × 10⁻⁶/K, which may be far off and isn't counted as a result, since they stand poorly for the lowest modes.", "In the coarser set of wavevectors, the Grüneisen parameters of the groups of modes differ by up to 0.03, and their mean frequencies by up to 1%.", "Modes with a negative Grüneisen parameter cancel 4% of what the rest adds to the mean coefficient. In the coarser set that share is 7%.", "In so low a symmetry the expansion's principal directions needn't be the cell's axes. That of the lowest coefficient lies at 1° to a, 90° to b and 46° to c, and that of the highest at 89° to a, 90° to b and 44° to c. At the rate that holds at 300 K, β changes by −0.04° for each 1000 K.", "In DFT the crystal has no imaginary mode at the wavevectors that were calculated for these numbers, near the volume that zero-point motion gives it. It is stable throughout the zone in the learned potentials PET-OMAD, PET-MAD and PET-OMat, on structures that the potentials relaxed and DFT didn't.", "A separate calculation of its harmonic spectrum, by frozen waves, found no imaginary mode at its own wavevectors."]}, "run_times": {"this_property": ["The learned potential PET-OMAD, relaxation, and quasi-harmonic phonons in supercells (16-atom unit cell): 74 s on 16 vCPUs (AMD EPYC).", "The learned potential PET-MAD, relaxation, and quasi-harmonic phonons in supercells (16-atom unit cell): 1.8 min on 16 vCPUs (AMD EPYC).", "The learned potential PET-OMat, relaxation, and quasi-harmonic phonons in supercells (16-atom unit cell): 68 s on 16 vCPUs (Intel Xeon).", "r²SCAN single point, 84 runs (16 atoms, 135 k-points): 14 to 22 s each on 4 vCPUs (AMD EPYC), summing to 24 min.", "r²SCAN single point, 1440 runs: from 6 s (32 atoms, 32 k-points) to 28 s (64 atoms, 16 k-points, 545 eV cutoff) on 16 vCPUs, summing to 5.9 h.", "Together these used 97 vCPU-hours."]}}